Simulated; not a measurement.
{"formula": "La3Ag2Ga7", "space_group": "R-3m", "property": "orbital make-up of the electronic states", "method": {"name": "r²SCAN, with Löwdin's projections of the states", "program": "our DFT code", "known_error": "In our tests on 61 crystals, our DFT code and VASP agreed within 0.05 eV on a centre and 1 point on a share nine times in ten, but another choice of orbitals often changes a share by 10 to 60% of itself, and typically moves a centre by 0.1 eV, or by 0.3 for an early metal's d and 0.7 for a metal's p."}, "notes": ["Our DFT code projects the states on free atoms' orbitals, made orthogonal by Löwdin's method, and our own script averages over energy, so counts and shares are approximate.", "A shell's centre is the mean energy of the middle 80% of its filled states, over all its element's atoms, and its marks are the means around their 10% and 90% points. Its count includes its share of the bonds, so a formally empty shell has one too.", "Energies are from the Fermi level, and states are counted down to −12 eV, or −17 for La 5d, Ga 4s and Ga 4p. A shell may have gaps between its marks, so its centre is a mean and needn't be a level. Weight in a distant band can pull a mark far out, and the centre too.", "Densities of states are of both spins, and are converged to about 5%, except beside narrow peaks and in dips. Those at the Fermi level are averaged over about 0.1 eV, so beside a steep edge they take in its tail.", "The rest of the states lies in shells that aren't named, such as most elements' outer s, or in no orbital, as between the atoms. Most metals' empty p shells aren't projected on, so their neighbours' counts and shares take in part of that weight.", "The d shell of La is wide enough to take in part of the neighbours' states, so its weight in the filled states and at the Fermi level can be too high.", "The f shell of La is empty in the free atom, so its count is mixed in from other states, and its weight in the filled states and at the Fermi level depends much on the projection."], "structure": {"cell": {"a": 5.67, "c": 26.739}, "sites": [["La", "3a", 0, 0, 0], ["La", "6c", 0, 0, 0.1412], ["Ag", "6c", 0, 0, 0.3379], ["Ga", "3b", 0, 0, 0.5], ["Ga", "18h", 0.16, 0.84, 0.2508]], "relaxed_in": "r²SCAN", "starting_structure": "a calculated one from the Alexandria database"}, "values": {"filled_shells": {"La 5d": {"electrons_per_atom": 2.3, "centre_eV": -2.21, "lower_mark_eV": -6.8, "upper_mark_eV": -0.3}, "La 4f": {"electrons_per_atom": 0.2, "centre_eV": -1.55, "lower_mark_eV": -5.1, "upper_mark_eV": -0.2}, "Ag 4d": {"electrons_per_atom": 9.7, "centre_eV": -5.48, "lower_mark_eV": -6.4, "upper_mark_eV": -4.4}, "Ga 4s": {"electrons_per_atom": 1.1, "centre_eV": -6.32, "lower_mark_eV": -9.2, "upper_mark_eV": -2.4}, "Ga 4p": {"electrons_per_atom": 2.1, "centre_eV": -3.07, "lower_mark_eV": -7.8, "upper_mark_eV": -0.7}}, "states_at_the_fermi_level_per_eV_per_atom": 0.35, "mean_states_per_eV_per_atom_in_ranges_from_the_fermi_level": {"−1.5 to 0 eV": 0.48, "−0.3 to 0 eV": 0.41, "0 to 0.3 eV": 0.28, "0 to 1.5 eV": 0.49}, "shares_at_the_fermi_level_percent": {"La 5d": 47, "Ga 4p": 36, "La 4f": 5, "Ga 4s": 4, "Ag 4d": 2, "the rest": 5}, "states_at_the_fermi_level_per_eV_per_atom_of_its_element": {"La 5d": 0.67, "La 4f": 0.072, "Ag 4d": 0.041, "Ga 4s": 0.027, "Ga 4p": 0.22}}, "ground_state": {"method": "r²SCAN", "program": "our DFT code", "energy_above_hull_meV_per_atom": 108, "magnetic_order": "none"}, "notes_on_the_results": {"notes": ["Within 1.5 eV of the Fermi level the density of states, per eV and atom and averaged over about 0.1 eV, is highest (0.94) at the upper end of that range. Within 1.5 eV of the Fermi level it is lowest (0.26) at +0.25 eV."]}, "run_times": {"this_property": ["Our DFT code, r²SCAN single point with density of states (12 atoms, 8×8×8 k-mesh, 14×14×14 k-mesh for the density of states): 45 s on 16 vCPUs (AMD EPYC)."]}}